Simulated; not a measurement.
{"material": "amorphous SiO₂/largely crystalline HfO₂ with an oxide layer of 50% La and 50% Lu", "family": "dipole layers between amorphous silica and largely crystalline hafnia", "design": {"dopant": "La", "codopant": "Lu", "share": 50}, "added_cations_1e14_per_cm2": {"La": 3.63, "Lu": 3.63}, "method": "Learned potentials made this structure. NEP89 quenched the two films, and PET-MAD relaxed them, and then, with every mass set to 25 u, melted the middle of the stack at 5000 K, held it at 3200 K for 4.5 ps, cooled it to 1400 K in 9 ps and then to 100 K, and relaxed it. r²SCAN at 500 eV (PAW, Γ point, dipole correction) then relaxed it for up to 12 steps, towards 0.12 eV/Å. Atoms tagged 0 stayed where the potentials put them, and those tagged 2 moved as one body. The undoped stacks' and crystalline oxides' values were calculated beforehand in the DFT code, with the same PAW files. A threshold shift is the vacuum step of a blank, which is the same stack with a layer of HfO₂, less this stack's.", "check_against_measurements": "This method missed its check: for six elements, differences between mean shifts were 0.32 V off, where 0.25 was allowed and predicting no change gives 0.44. That supports a large change's direction, and not its size. The other quantities are unchecked. No measured shift was compared for Lu.", "limits": "There is no silicon channel, gate metal or fixed charge, and the layer was put at the interface by hand. The potentials have no explicit long-range electrostatics. PET-MAD's energies favour large dipoles more than r²SCAN's do, so it probably exaggerates differences between layers. The slab's free faces can set its gap. The melt's height is fixed by an assumed volume for each oxide, which the added thickness mostly repeats.", "note": "This is one small glass. Its step scatters from glass to glass by 0.6 to 1.2 V, depending on the layer, so only the mean of many is a prediction. A state's shares are as the DFT code divides it among the atoms, and another division would give other shares.", "zero_of_the_shifts": "The blank only adds HfO₂ to HfO₂, which should shift nothing, yet its vacuum step lies 0.26 ± 0.05 V from that of the stack with no layer, for an unknown cause. So the zero of these shifts is unsure by about that much, and those from the blank were mostly more negative than the measured ones.", "threshold_shift_of_all_cells_V": {"mean": -0.413, "standard_error": 0.068, "cells": 128, "mean_from_the_stack_with_no_layer": -0.148}, "r2SCAN": {"vacuum_step_hafnia_less_silica_eV": 0.787, "slab_gap_eV": 3.292, "highest_filled_state_shares": {"O": 0.94, "Si": 0.0, "Hf": 0.04, "La": 0.0, "Lu": 0.02}, "lowest_empty_state_shares": {"O": 0.65, "Si": 0.34, "Hf": 0.0, "La": 0.0, "Lu": 0.01}, "threshold_shift_V": -1.521, "largest_force_left_eV_per_angstrom": 1.251, "dopants": {"La": {"effective_coordination_number": 5.52, "oxygen_bond_angstrom": 2.454, "share_of_its_oxygens_on_Si": 0.5, "share_of_its_oxygens_on_Hf": 0.61}, "Lu": {"effective_coordination_number": 5.26, "oxygen_bond_angstrom": 2.196, "share_of_its_oxygens_on_Si": 0.48, "share_of_its_oxygens_on_Hf": 0.57}}, "Si_O_Si_bridges": 40, "oxygens_on_one_Si": 15, "O_O_bonds": 0}, "structure_from_the_learned_potentials": {"cell_angstrom": [10.5, 10.5, 29.0], "elements": "O O Si O O O O O O O Si O O O Si Si O O Si Si O O Si Si O O Si O Si Si O Si Si Si Si Si O Si Si O Si O Si O O O O O Si O O O O O O Si O O O O O O O Si O O Si O O O O O O Hf Hf Hf O O O Hf O O O O O Hf O O O Hf Hf Hf O O O Hf O O O O O Hf O O O O O O O Hf O O O O Hf O Hf O O Hf Hf O O O Hf O O O O O Hf O Hf Hf Hf Hf O Hf O O O Hf O Hf O La O O O O O O Lu O O O La Lu La O O La Lu Lu", "tags": "10100010110100101111011010000011100011111111101011110000100000100001011122112221211122111112122221211212212122121111121221112222222111121112222111111111111111111111", "positions_angstrom": [[8.51, 8.534, 9.963], [10.096, 2.97, 5.982], [0.681, 10.106, 13.09], [10.276, 7.886, 8.105], [8.275, 9.634, 7.462], [0.673, 5.413, 7.223], [9.048, 2.43, 10.611], [6.567, 9.819, 5.317], [1.223, 6.439, 9.67], [8.997, 2.095, 13.223], [7.968, 6.648, 6.331], [8.279, 0.118, 11.552], [10.433, 0.871, 7.526], [6.603, 4.826, 8.323], [6.833, 3.96, 13.865], [10.237, 1.318, 5.972], [3.998, 1.638, 13.678], [0.589, 8.714, 12.308], [9.277, 1.353, 11.843], [1.675, 5.174, 10.69], [8.426, 7.992, 5.475], [3.887, 2.225, 11.102], [1.739, 2.488, 16.389], [3.906, 7.888, 7.881], [6.138, 6.701, 10.224], [9.047, 0.356, 5.347], [1.273, 0.52, 8.357], [5.052, 3.951, 6.501], [8.095, 9.594, 5.849], [8.754, 8.41, 8.413], [7.391, 3.06, 15.152], [5.144, 7.997, 10.707], [3.193, 2.654, 9.702], [2.573, 0.771, 5.817], [4.541, 2.48, 6.952], [5.128, 10.182, 5.982], [2.014, 6.092, 11.921], [3.233, 0.517, 14.509], [7.758, 9.111, 11.345], [10.305, 10.26, 14.443], [7.186, 5.83, 9.433], [6.183, 9.211, 10.856], [4.345, 2.797, 12.604], [2.728, 4.234, 9.887], [4.251, 10.107, 15.317], [2.347, 10.496, 7.253], [1.403, 5.62, 14.709], [4.578, 6.407, 7.732], [9.474, 3.838, 9.997], [1.824, 0.474, 20.179], [5.879, 5.181, 14.382], [0.278, 4.308, 10.855], [7.896, 7.128, 7.9], [5.435, 1.147, 6.664], [3.135, 2.264, 6.156], [9.962, 4.317, 6.944], [0.312, 0.817, 12.011], [4.354, 2.448, 8.558], [2.32, 7.533, 7.642], [6.473, 6.124, 5.974], [8.878, 5.3, 6.221], [1.109, 0.936, 5.137], [4.107, 8.326, 9.43], [0.96, 6.769, 8.117], [9.624, 3.639, 8.391], [4.681, 8.892, 6.867], [5.628, 5.337, 7.124], [1.874, 1.879, 9.119], [3.78, 10.468, 5.058], [4.092, 7.749, 11.862], [3.482, 4.095, 12.932], [1.263, 9.842, 9.471], [5.669, 5.714, 21.932], [6.924, 2.212, 23.513], [5.98, 2.273, 19.74], [5.771, 9.316, 16.282], [8.392, 5.716, 22.118], [5.67, 2.212, 21.931], [5.632, 0.463, 23.888], [2.991, 7.484, 18.243], [5.63, 7.468, 23.887], [2.874, 3.633, 16.459], [7.356, 1.941, 18.116], [9.794, 4.007, 20.239], [0.377, 3.964, 23.879], [9.508, 7.464, 22.406], [9.767, 5.858, 18.186], [4.334, 5.805, 18.247], [7.283, 10.101, 15.388], [3.189, 0.504, 18.733], [8.393, 0.267, 18.565], [6.926, 9.21, 23.513], [4.456, 0.334, 20.283], [3.144, 2.215, 22.127], [5.672, 9.209, 21.929], [9.506, 3.964, 22.405], [0.378, 0.463, 23.88], [6.933, 0.39, 20.054], [8.394, 9.213, 22.119], [7.082, 6.107, 17.945], [5.714, 7.61, 15.482], [4.256, 7.467, 22.417], [9.7, 0.479, 20.153], [8.073, 7.462, 23.936], [2.818, 3.964, 23.939], [7.048, 7.478, 20.091], [5.63, 3.966, 23.888], [4.534, 4.032, 20.235], [8.071, 3.964, 23.931], [1.669, 9.213, 23.513], [9.741, 7.401, 20.298], [0.376, 7.464, 23.88], [1.742, 7.482, 19.805], [1.74, 2.001, 17.997], [8.465, 7.434, 18.627], [1.867, 4.004, 19.879], [3.269, 4.059, 18.457], [0.42, 5.708, 21.923], [9.779, 9.076, 18.388], [1.67, 5.712, 23.512], [6.925, 5.714, 23.513], [2.002, 7.716, 16.466], [4.471, 7.532, 20.2], [9.318, 5.265, 15.574], [9.507, 0.465, 22.407], [3.142, 9.216, 22.127], [2.818, 0.464, 23.942], [3.142, 5.716, 22.126], [0.417, 2.212, 21.925], [8.073, 0.462, 23.934], [4.258, 0.465, 22.418], [4.483, 9.276, 18.123], [0.497, 6.233, 16.36], [0.664, 9.252, 19.865], [5.796, 9.151, 19.83], [4.258, 3.966, 22.416], [6.934, 4.04, 19.554], [5.834, 5.762, 19.702], [1.794, 5.667, 18.008], [0.419, 9.209, 21.925], [8.39, 2.213, 22.119], [1.671, 2.213, 23.511], [2.816, 7.464, 23.94], [0.537, 5.612, 19.795], [1.899, 9.502, 18.176], [10.302, 4.164, 13.789], [7.909, 8.107, 12.546], [2.284, 10.192, 13.476], [2.21, 1.075, 15.675], [9.714, 7.784, 16.111], [8.097, 4.771, 13.193], [0.321, 2.924, 15.777], [1.972, 8.292, 10.901], [9.586, 0.741, 17.0], [8.429, 5.147, 10.134], [7.154, 9.132, 18.079], [8.097, 4.098, 17.352], [0.56, 2.273, 19.847], [7.754, 6.958, 14.52], [5.958, 3.068, 12.751], [4.404, 2.202, 18.415], [3.622, 6.06, 13.967], [8.603, 1.16, 15.13], [0.409, 9.507, 16.444]]}, "structure_after_r2SCAN": {"cell_angstrom": [10.5, 10.5, 29.0], "elements": "O O Si O O O O O O O Si O O O Si Si O O Si Si O O Si Si O O Si O Si Si O Si Si Si Si Si O Si Si O Si O Si O O O O O Si O O O O O O Si O O O O O O O Si O O Si O O O O O O Hf Hf Hf O O O Hf O O O O O Hf O O O Hf Hf Hf O O O Hf O O O O O Hf O O O O O O O Hf O O O O Hf O Hf O O Hf Hf O O O Hf O O O O O Hf O Hf Hf Hf Hf O Hf O O O Hf O Hf O La O O O O O O Lu O O O La Lu La O O La Lu Lu", "tags": "10100010110100101111011010000011100011111111101011110000100000100001011122112221211122111112122221211212212122121111121221112222222111121112222111111111111111111111", "positions_angstrom": [[8.519, 8.57, 9.96], [10.096, 2.97, 5.982], [0.296, 10.143, 13.044], [10.276, 7.886, 8.105], [8.275, 9.634, 7.462], [0.673, 5.413, 7.223], [8.947, 2.59, 10.584], [6.567, 9.819, 5.317], [1.216, 6.422, 9.66], [8.646, 2.199, 13.092], [7.968, 6.648, 6.331], [8.121, 0.244, 11.387], [10.433, 0.871, 7.526], [6.603, 4.826, 8.323], [6.121, 4.236, 13.694], [10.237, 1.318, 5.972], [3.638, 1.668, 13.662], [0.449, 8.789, 12.208], [9.1, 1.463, 11.752], [1.706, 5.204, 10.753], [8.426, 7.992, 5.475], [3.535, 2.095, 11.05], [0.98, 3.246, 16.167], [3.906, 7.888, 7.881], [6.106, 6.789, 10.153], [9.047, 0.356, 5.347], [1.273, 0.52, 8.357], [5.052, 3.951, 6.501], [8.095, 9.594, 5.849], [8.754, 8.41, 8.413], [6.869, 3.226, 14.778], [5.135, 8.127, 10.622], [3.105, 2.676, 9.62], [2.573, 0.771, 5.817], [4.541, 2.48, 6.952], [5.128, 10.182, 5.982], [2.094, 6.287, 11.858], [2.456, 1.084, 14.625], [7.633, 9.229, 11.204], [9.609, 10.219, 14.18], [7.155, 5.877, 9.416], [6.15, 9.356, 10.513], [3.718, 2.823, 12.524], [2.713, 4.269, 9.867], [3.164, 11.102, 16.037], [2.347, 10.496, 7.253], [0.496, 5.894, 14.338], [4.578, 6.407, 7.732], [9.48, 3.947, 9.967], [1.114, 0.849, 19.755], [5.224, 5.319, 14.516], [0.255, 4.397, 10.875], [7.896, 7.128, 7.9], [5.435, 1.147, 6.664], [3.135, 2.264, 6.156], [9.962, 4.317, 6.944], [0.102, 0.908, 11.975], [4.354, 2.448, 8.558], [2.32, 7.533, 7.642], [6.473, 6.124, 5.974], [8.878, 5.3, 6.221], [1.109, 0.936, 5.137], [4.031, 8.35, 9.403], [0.96, 6.769, 8.117], [9.624, 3.639, 8.391], [4.681, 8.892, 6.867], [5.628, 5.337, 7.124], [1.807, 1.961, 8.961], [3.78, 10.468, 5.058], [4.158, 8.03, 11.846], [2.625, 3.953, 12.757], [1.267, 9.892, 9.491], [4.898, 6.063, 21.628], [6.152, 2.561, 23.209], [5.216, 2.601, 19.457], [4.809, 9.697, 16.124], [7.621, 6.065, 21.814], [4.898, 2.562, 21.627], [4.86, 0.812, 23.584], [2.159, 7.792, 17.978], [4.859, 7.818, 23.584], [2.246, 4.28, 16.145], [6.545, 2.259, 17.808], [9.025, 4.325, 19.95], [-0.394, 4.314, 23.576], [8.737, 7.813, 22.102], [8.945, 6.072, 17.904], [3.539, 6.17, 17.99], [6.274, 10.176, 14.918], [2.497, 0.827, 18.289], [7.607, 0.62, 18.29], [6.155, 9.56, 23.209], [3.706, 0.704, 19.926], [2.373, 2.564, 21.824], [4.901, 9.558, 21.626], [8.735, 4.313, 22.101], [-0.394, 0.813, 23.576], [6.203, 0.701, 19.774], [7.622, 9.562, 21.816], [6.276, 6.461, 17.57], [4.473, 7.988, 15.394], [3.485, 7.816, 22.114], [8.956, 0.884, 19.838], [7.302, 7.811, 23.632], [2.047, 4.313, 23.636], [6.303, 7.846, 19.705], [4.859, 4.316, 23.584], [3.793, 4.389, 19.957], [7.3, 4.313, 23.628], [0.897, 9.562, 23.209], [8.948, 7.69, 19.953], [-0.395, 7.813, 23.576], [0.96, 7.859, 19.527], [1.122, 2.514, 17.65], [7.746, 7.752, 18.19], [1.133, 4.365, 19.723], [2.532, 4.406, 18.318], [-0.352, 6.057, 21.62], [8.961, 9.491, 18.182], [0.899, 6.061, 23.208], [6.154, 6.063, 23.209], [1.034, 7.888, 16.206], [3.717, 7.832, 19.963], [8.326, 5.683, 15.212], [8.736, 0.814, 22.103], [2.37, 9.566, 21.823], [2.046, 0.814, 23.638], [2.371, 6.065, 21.822], [-0.355, 2.561, 21.622], [7.302, 0.812, 23.631], [3.486, 0.814, 22.115], [3.663, 9.458, 17.955], [-0.346, 6.321, 16.115], [-0.069, 9.665, 19.57], [5.032, 9.462, 19.573], [3.487, 4.316, 22.112], [6.159, 4.386, 19.24], [5.104, 6.143, 19.394], [0.989, 5.939, 17.797], [-0.353, 9.558, 21.621], [7.618, 2.562, 21.815], [0.899, 2.563, 23.208], [2.045, 7.813, 23.637], [-0.277, 5.941, 19.529], [1.104, 9.846, 17.798], [9.318, 4.457, 13.552], [7.566, 8.288, 12.464], [1.764, 10.32, 13.808], [1.185, 2.11, 14.996], [8.687, 7.979, 16.17], [7.213, 5.125, 12.868], [-0.427, 4.02, 16.029], [2.0, 8.345, 10.965], [8.713, 1.006, 16.559], [8.455, 5.264, 10.077], [6.316, 9.527, 17.687], [7.314, 4.39, 17.059], [-0.155, 2.646, 19.554], [6.763, 7.342, 14.426], [5.237, 3.383, 12.617], [3.678, 2.587, 18.123], [2.867, 5.887, 14.189], [7.734, 1.174, 14.731], [-0.479, 9.63, 16.241]]}, "run_times": ["melt and quench of 2 cells with the learned potential PET-MAD, 64 runs (164 atoms): 2,017 to 5,329 s each on 4 vCPUs (AMD EPYC, Intel Xeon).", "r²SCAN relaxation, 128 runs (164 atoms): 129 to 757 s each on 16 vCPUs (AMD EPYC, Intel Xeon).", "HSE06 single point, 4 runs (164 atoms): 446 to 732 s each on 16 vCPUs (AMD EPYC, Intel Xeon)."]}